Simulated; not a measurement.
{"formula": "LiPaNpO6", "space_group": "P-31c", "property": "band gap", "method": {"name": "HSE06, without phonons or spin–orbit coupling", "program": "dft", "known_error": "We have no test on such magnets, and in our tests on four magnetic dioxides of actinides HSE06 missed the measured gap by 0.3 eV on average."}, "notes": ["HSE06's band edges were sought on its k-mesh, at points where the ground state's bands lie at or near their edges, and where its own levels pointed to a narrower gap. So a place that symmetry doesn't fix is usually taken from those bands, and is only rough.", "Spin–orbit coupling, which is left out, splits a partly filled f shell, and may change this gap markedly.", "Coordinates of k are in the reciprocal axes of the conventional cell.", "The remaining notes are on the crystal's structure and ground state.", "Few compounds of Pa have been made, so a missing competing phase is likelier than usual.", "A partly filled 5f shell has several states in r²SCAN, and a calculation can end in one that is up to 0.1 eV per atom above the lowest, with another gap and another ranking of the magnetic orders.", "The ground state's moments on neptunium are the spins alone, without the orbital moments that spin–orbit coupling brings. The real moments on neptunium, and their order, may be quite different, or they may vanish.", "r²SCAN puts the filled 5f levels of neptunium too high and the empty ones too low, so the real gap may be much wider than r²SCAN's, as it was by 1.5 to 2 eV in our tests of three dioxides.", "r²SCAN can choose the wrong magnetic order, or give one to a crystal that really has none."], "caution": "The crystal's structure or ground state is in some doubt; see the notes after the results.", "structure": {"cell": {"a": 5.276, "c": 9.813}, "sites": [["Li", "2c", "1/3", "2/3", 0.25], ["Pa", "2b", 0, 0, 0], ["Np", "2d", "2/3", "1/3", 0.25], ["O", "12i", 0.013, 0.3419, 0.6317]], "relaxed_in": "r²SCAN", "starting_structure": "a calculated one from the Alexandria database"}, "values": {"band_gap_eV": 3.51, "gap_type": "indirect", "valence_top_at": "Γ", "conduction_bottom_at": "near k = (0.25, 0.25, 0)", "least_direct_gap_eV": 3.61, "least_direct_gap_at": "Γ", "band_gap_with_spin_orbit_eV": null}, "ground_state": {"method": "r²SCAN", "program": "dft", "energy_above_hull_meV_per_atom": 43, "band_gap_eV": 2.15, "band_gap_with_spin_orbit_eV": 1.83, "magnetic_order": "antiferromagnetic", "kind_of_order_is_decided_in_this_method": false}, "notes_on_the_results": {"notes": ["HSE06 with spin–orbit coupling isn't set up here for magnets. The change that the coupling makes in r²SCAN would leave a gap of 3.19 eV, but what it does to this partly filled shell there needn't hold in HSE06.", "The remaining notes are on the crystal's structure and ground state.", "The magnetic order is undecided, since the lowest states are too close to rank with confidence."]}, "run_times": {"this_property": ["HSE06 single point with band energies, 2 runs (18 atoms, 48 k-points, bands at 3 k-points, spin-polarised): 3.6 to 4.0 min each on 16 vCPUs (Intel Xeon).", "PBEsol+U single point, 2 runs (18 atoms, 12 k-points, spin-polarised): 16 to 26 s each on 4 vCPUs (Intel Xeon).", "PBEsol+U search for the lowest filling of the orbitals (18 atoms, 12 k-points, spin-polarised, light settings): 53 s on 4 vCPUs (Intel Xeon).", "Together these used 2.1 vCPU-hours."]}}